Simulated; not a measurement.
{"formula": "PbZrO3", "space_group": "Amm2", "property": "spin–orbit splittings at the band edges", "method": {"name": "r²SCAN with spin–orbit coupling", "program": "dft", "known_error": "In our tests on 11 semiconductors with no atom heavier than tellurium, r²SCAN's split-off energies were typically 5% under the measured ones (in Carrier and Wei, arXiv:cond-mat/0403409), while its gaps are usually too narrow, and its spin splittings have had only one test against measurement (Sakano et al., arXiv:1205.3005)."}, "notes": ["The bands, and so the gap, were made self-consistent with spin–orbit coupling, with no atom moved.", "Coordinates of k are in the reciprocal axes of the conventional cell.", "The remaining notes are on the crystal's structure and ground state.", "A real form can lie above another if it is made at high pressure or temperature. DFT can also misrank two forms, as r²SCAN puts rutile above anatase, and hcp Co above bcc.", "The gap in r²SCAN is typically 20 to 30% too narrow, by our tests.", "With spin–orbit coupling a gap in r²SCAN is usually too narrow, so it needn't be nearer the real one than the gap without."], "caution": "The crystal's structure or ground state is in some doubt; see the notes after the results.", "values": {"r²SCAN_gap_without_the_coupling_eV": 3.12, "r²SCAN_gap_with_the_coupling_eV": 2.84, "valence_top_at": "near k = (0.49, 0, 0)", "conduction_bottom_at": "near k = (0.01, 0.5, 0.5)", "valence_spin_splitting_meV": 16, "valence_spin_splitting_coefficient_α_eV_Å": 0.39, "conduction_spin_splitting_meV": 14, "conduction_spin_splitting_coefficient_α_eV_Å": 0.37}, "structure": {"cell": {"a": 4.134, "b": 5.894, "c": 6.024}, "sites": [["Pb", "2a", 0, 0, 0], ["Zr", "2b", 0.5, 0, 0.4408], ["O", "2a", 0, 0, 0.3889], ["O", "4e", 0.5, 0.2342, 0.1517]], "relaxed_in": "r²SCAN", "starting_structure": "a calculated one from the Materials Project"}, "ground_state": {"method": "r²SCAN", "program": "dft", "energy_above_hull_meV_per_atom": 41, "magnetic_order": "none"}, "notes_on_the_results": {"notes": ["Without the coupling, neither edge is a threefold level that lies clear of the other bands, so no split-off energy is given.", "Spins at the valence edge: the band's two branches lie 16 meV apart. The edge lies 0.020 Å⁻¹ from the zone-boundary point k = (0.5, 0, 0), where time reversal makes them meet, and 3.5 meV higher than the band there. Near that point they part by 2αk, with a linear coefficient α of 0.39 eV Å along [1 0 0], 0.15 along [0 1 0], and next to nothing at right angles to both. The spins mix Rashba's pattern with Dresselhaus's. Their component along any one axis makes up at most 88% of their squared length, with each direction of k weighted by its splitting squared.", "Spins at the conduction edge: the band's two branches lie 14 meV apart. The edge lies 0.020 Å⁻¹ from the zone-boundary point k = (0, 0.5, 0.5), where time reversal makes them meet, and 3.7 meV lower than the band there. Near that point they part by 2αk, with a linear coefficient α of 0.37 eV Å roughly across [0 3 1] and next to nothing along it. The spins circle round the point at right angles to k, in Rashba's pattern. Their component along any one axis makes up at most 52% of their squared length, with each direction of k weighted by its splitting squared.", "The remaining notes are on the crystal's structure and ground state.", "Another structure of this formula, a measured one (COD 2003071) in space group Pbam, lies 7 meV per atom below the crystal."]}, "run_times": {"this_property": ["r²SCAN+SOC single point with band energies (5 atoms, 128 k-points, with a search for the band edges): 46 s on 16 vCPUs (Intel Xeon)."]}}